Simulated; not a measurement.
{"formula": "Li2AgIn", "space_group": "F-43m", "property": "optical response and colour of a metal", "method": {"name": "r²SCAN", "program": "dft", "known_error": "In our tests on 21 metals, its reflectance near 633 nm missed the measured one by 4 percentage points in the median, but by 19 to 28 in copper, TiN and AuAl₂, and in an earlier test by 38 in VN."}, "notes": ["The spectrum is that of independent particles, without local fields or spin–orbit coupling. The free electrons' damping isn't calculated, but taken as 0.1 eV. The transitions between bands are smeared by 0.1 eV, and their lifetimes, which would smooth peaks and dips, are left out.", "A reflectance is a flat surface's at normal incidence, and the colour is that of its mirror reflection in daylight. They and ε are means over polarisations. The film is free-standing and has that mean ε, and the sunlight is AM1.5G. The sphere is far smaller than the wavelength, and a value for a range is a mean over photon energy. The dip is the lowest clear local minimum from 390 to 750 nm, and its place is only rough.", "r²SCAN puts the filled d bands of Ag too high, so any transitions from them begin too low, in a true metal by some tenths of an eV.", "The lowest plasmon is taken as the first energy at which ε₁ rises through zero with an ε₂ under 2, or under 5 if that zero is sharp. The strongest peak of energy loss can lie far higher."], "values": {"unscreened_plasma_energy_of_free_electrons_eV": 7.53, "lowest_plasmon_eV": 2.93, "interband_onset_eV": null, "width_of_clear_window_above_plasmon_eV": 0.0, "reflectance_percent": {"450 nm": 59, "550 nm": 89, "633 nm": 92, "650 nm": 92}, "permittivity_at_633_nm": {"ε1": -13, "ε2": 2.2}, "dip_in_reflectance": {"wavelength_nm": 410, "reflectance_percent": 7}, "interband_ε2": {"0.5 eV": 42, "0.75 eV": 30, "1 eV": 12, "1.25 eV": 5.6, "1.5 eV": 3.2, "2 eV": 1.4, "3 eV": 1.2, "5 eV": 4.4}, "plasmonic_quality_−ε1/ε2_at_633_nm": 5.8, "colour_CIELAB": {"L*": 95, "a*": -8, "b*": 25, "C*": 26}, "sunlight_absorbed_by_an_opaque_piece_percent": 16, "daylight_through_a_10_nm_film_percent": 67, "absorption_of_a_small_sphere_in_water_um2_per_um3": {"400 to 700 nm": 52, "700 to 1350 nm": 1.2}, "mean_interband_ε2_from_800_to_2500_nm": 17}, "structure": {"cell": {"a": 6.543}, "sites": [["Li", "4a", 0, 0, 0], ["Li", "4c", 0.25, 0.25, 0.25], ["Ag", "4b", 0.5, 0.5, 0.5], ["In", "4d", 0.75, 0.75, 0.75]], "relaxed_in": "r²SCAN", "starting_structure": "a measured one from the Crystallography Open Database"}, "ground_state": {"method": "r²SCAN", "program": "dft", "energy_above_hull_meV_per_atom": 0, "magnetic_order": "none"}, "notes_on_the_results": {"notes": ["With the transitions between bands, the lowest plasmon lies at 2.93 eV, where the mean ε₁ rises through zero and ε₂, with the free electrons' part, is 1.3.", "Up to 8 eV, the mean ε₂ of the transitions between bands has local peaks of 42 at 0.6 eV and 12 at 3.8 eV. It is already over 1 at 0.3 eV, the lowest energy that is looked at, so no onset is given. But it falls under 1 higher up. Counting only energies below 5 eV, it stays there longest from 2.36 eV, and that stretch ends at 2.83 eV. It is over 1 at the plasmon, so no clear window, in which it would stay under 1, opens there.", "Between 0.5 and 5 eV, a small sphere of it in water absorbs with its most prominent peak at 2.61 eV, where its cross-section for each volume is 222 μm² per μm³ and ε is −3.5 + 1.3i. The sphere's plasmon needs ε₁ near −3.5 and a small ε₂."]}, "run_times": {"this_property": ["r²SCAN single point with independent-particle optics (4 atoms, 1,024 k-points, 22 empty bands): 25 s on 4 vCPUs (AMD EPYC)."]}}